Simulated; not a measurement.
{"formula": "MgZr2", "space_group": "R-3m", "property": "relaxed structure and formation energy", "method": {"name": "r²SCAN", "program": "dft", "known_error": "On alloys and other crystals with few anions or none in our tests, it missed measured formation enthalpies by 0.05 eV per atom and volumes by 1.5% on average. Its competing phases and elements may have used one too. Put on one zero, their energies agreed within 0.13 meV per atom in nine of ten, but about one magnetic run in fifty ended in another state."}, "notes": ["A learned potential took the relaxation's first steps, and DFT finished it. No distortion of lower symmetry was looked for, except any that an order of spins or orbitals brings, so the crystal may be unstable against one.", "The hull is built from a list of measured and predicted phases of these elements, in the same method. Most of those were relaxed by a learned potential and then loosely by DFT, which in a few left the potential's cell as it was.", "In our tests the cohesive energies of 22 transition metals missed by 0.4 eV per atom on average, and a compound carries its elements' errors in proportion.", "The states at the Fermi level are averaged over about 0.1 eV.", "The formation energy is relative to hcp Mg and ω-Zr (lower in r²SCAN than its usual form).", "A real form can lie above another if it is made at high pressure or temperature. DFT can also misrank two forms, as r²SCAN puts rutile above anatase, and hcp Co above bcc."], "structure": {"cell": {"a": 3.237, "c": 23.326}, "sites": [["Mg", "3a", 0, 0, 0], ["Zr", "6c", 0, 0, 0.2193]], "relaxed_in": "r²SCAN", "before_relaxation": {"source": "a calculated one from the Materials Project", "space_group": "R-3m", "cell": {"a": 3.233, "c": 23.33}, "sites": [["Mg", "3a", 0, 0, 0], ["Zr", "6c", 0, 0, 0.2194]]}}, "values": {"formation_energy_eV_per_atom": 0.042, "energy_above_hull_meV_per_atom": 57, "cohesive_energy_eV_per_atom": 4.32, "band_gap_eV": 0.0, "states_at_fermi_level_per_eV_per_atom": 0.45, "unenhanced_sommerfeld_coefficient_mJ_per_K2_per_mol_of_atoms": 1.07, "density_g_per_cm3": 4.87, "volume_Å3_per_atom": 23.52, "magnetic_order": "none", "dimensions_of_bonding": 3, "is_polar": false, "nearest_neighbours_Å": {"Zr–Zr": 3.08, "Mg–Mg": 3.24}, "neighbours": {"Mg": "6 Mg at 3.24 Å and 6 Zr at 3.25 Å [cuboctahedron]", "Zr": "9 Zr (3 at 3.08 and 6 at 3.24 Å) and 3 Mg at 3.25 Å [anticuboctahedron]"}, "lowest_mixture_of_other_formulas": [{"formula": "MgZr", "space_group": "P4/nmm", "share_of_atoms": 0.667, "formation_energy_eV_per_atom": -0.023, "structure_is_from": "OQMD"}, {"formula": "Zr", "share_of_atoms": 0.333}], "energy_above_that_mixture_meV_per_atom": 57}, "notes_on_the_results": {"notes": ["Another structure of this formula, one built by analogy in space group I4/mmm, lies 44 meV per atom below the crystal. That structure has a formation energy of −0.002 eV per atom and 23.3 Å³ per atom, and is listed with 3 atoms in its primitive cell. On its own mesh of k-points, that structure's gap is zero in r²SCAN.", "The relaxed crystal is itself among the listed phases, one from the Materials Project, and the Materials Project or the COD lists a sample in its space group.", "No lower state came from starting with parallel spins."]}, "run_times": {"relaxation_and_ground_state": ["r²SCAN single point, 4 runs (3 atoms): from 4 s (578 k-points, light settings) to 7 s (578 k-points, spin-polarised, light settings) on 4 vCPUs (AMD EPYC), summing to 24 s.", "r²SCAN relaxation (3 atoms, 675 k-points, 5 steps): 7 s on 4 vCPUs (AMD EPYC).", "r²SCAN relaxation (3 atoms, 3,267 k-points, 4 steps): 7 s on 16 vCPUs (AMD EPYC).", "r²SCAN single point with band energies (3 atoms, 722 k-points, bands at 319 k-points): 8 s on 4 vCPUs (AMD EPYC).", "Together these used 4.5 vCPU-minutes."]}}